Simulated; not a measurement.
{"formula": "CaIn2", "space_group": "P6_3/mmc", "property": "pair of antisites", "of": {"defect": "Ca and In on each other's sites", "ends_as": "another defect, in which an exchanged atom lies far from the site that it was given", "charge": 0}, "method": {"name": "r²SCAN supercell, relaxed in a fixed cell", "program": "dft", "known_error": "It wasn't checked against measurement; in our tests larger cells changed it by up to 0.52 eV, and may change it by more where the two atoms aren't neighbours or leave their sites."}, "notes": ["Two nearby atoms of unlike elements, from among Ca and In, were exchanged in a supercell of 48 atoms that repeats every 9.8 Å, and all atoms were relaxed in the fixed cell."], "caution": "The crystal's structure or ground state is in some doubt; see the notes after the results.", "structure": {"cell": {"a": 4.899, "c": 7.804}, "sites": [["Ca", "2b", 0, 0, 0.25], ["In", "4f", "1/3", "2/3", 0.0498]], "relaxed_in": "r²SCAN", "starting_structure": "a calculated one from the Materials Project"}, "values": {"energy_to_exchange_two_nearby_atoms_eV": 2.86}, "ground_state": {"method": "r²SCAN", "program": "dft", "energy_above_hull_meV_per_atom": 0, "magnetic_order": "none"}, "notes_on_the_results": {"notes": ["The cheapest pair is Ca–In (3.67 Å), whose exchange takes 2.86 eV.", "The exchanged Ca ends 1.7 Å from the site that it was given, so the energy is that of what the swap turns into, and not of a plain pair of antisites. The distances that shorten by 0.4 Å or more, to under 3.6 Å, are 1 Ca–In from 3.67 to 3.10 Å, 1 Ca–In from 4.68 to 3.15 Å and 2 Ca–In from 4.82 to 3.37 Å. One Ca atom moves by 1.7 Å.", "A learned potential (PET-OMat) gave DFT its first guesses, and found no other low minimum by pushing the atoms around this pair, leaving aside any in which it goes back. Also relaxed: Ca–In (3.23 Å), 0.31 eV higher. That comparison is only on the relaxation's coarser k-points.", "The remaining notes are on the crystal's structure and ground state.", "Learned potentials relaxed some other structures of this formula and put them higher, and DFT didn't calculate them, so one may still be lower."]}, "run_times": {"this_property": ["The learned potential PET-OMat, relaxations of a supercell with an antisite pair (48 atoms, 2 defect positions): 45 s on 16 vCPUs (AMD EPYC).", "r²SCAN relaxation in a fixed cell, 3 runs (48 atoms, 18 k-points): from 38 s (5 steps) to 56 s (6 steps) on 16 vCPUs (AMD EPYC), summing to 2.5 min.", "r²SCAN single point, 2 runs (6 atoms): 5 s (144 k-points) and 13 s (1,152 k-points) on 4 vCPUs (AMD EPYC).", "r²SCAN single point (48 atoms, 144 k-points): 3.2 min on 16 vCPUs (AMD EPYC).", "Together these used 1.7 vCPU-hours.", "Its runs, timed or not, include those on the perfect crystal."]}}